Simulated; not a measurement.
{"material": "amorphous Sr₀.₈Si₀.₂O₁.₂ on monolayer MoS₂", "family": "amorphous insulators on monolayer channels", "design": {"channel": "MoS2", "host": "Sr", "guest": "Si", "share": 0.2, "nitrogen": 0}, "what": "one periodic stack of amorphous Sr₀.₈Si₀.₂O₁.₂ and monolayer MoS₂, with two interfaces", "formula": "Mo12Sr40H8O64S24Si10", "method": "A stack is periodic, with one perfect trigonal prismatic sheet of 12 formula units between the two faces of a film of the insulator. The film was melted and quenched alone by the learned potential PET-MAD, with every mass set to 25 u, and four hydrogens on each face, which extra anions balance (two H₂O in an oxide). Restraints kept it within 21 Å, the anions apart, and each hydrogen on an anion near its face. That potential, with D3's dispersion, laid the sheet on the film and set the stack's height. Then r²SCAN+rVV10 relaxed its atoms for up to about eight steps at Γ, and r²SCAN at one other k-point lined up the sheet and the film's middle by the potentials at their atoms. The insulator's edges are medians over 6 cells of the glass alone, which PET-MAD quenched and r²SCAN relaxed. They are from PBE0 with 1/ε∞ of exact exchange, in one snapshot of PET-MAD's zero-point and 300 K vibrations. The sheet is cut from the 2H crystal, as r²SCAN+rVV10 relaxes that. Its edges are the free sheet's in HSE06, each moved as spin–orbit coupling moves r²SCAN's. The code is our DFT code, but for the crystal, the spin–orbit shifts and the glass's ε∞, which are VASP's.", "check_against_measurements": {"summary": "This method failed its check, against 20 barriers for holes by photoemission on MoS₂ and WS₂ of one or more layers. A change of insulator was 1.31 eV off (root mean square), where 0.5 was allowed and predicting no change gives 1.28. The values were 1.0 eV off, and the worst, one each of TiO₂ and ZnO, 2.5 eV. Three changes of channel on silica were 0.95 eV off, against 0.57. Six conduction edges by internal photoemission were from 0.4 eV too low to 1.4 eV too high. These figures are from before hydrogen was tethered to the anions in the melt. The channel's gap, which the barrier for electrons subtracts, is unchecked, as are the density, the permittivity and the bonds.", "properties": {}}, "caveats": ["The barriers rest on the dipoles of the film's faces, which the potential and the assumed amount of hydrogen set, and the standard errors leave that out. The potential feels no long-range field, and nothing keeps a film unpolarised. So a stack's barriers are for the film's middle, between faces whose own can differ by 2 eV. An insulator that is grown on a sheet may meet it quite differently, and its screening of the sheet's gap isn't included.", "A stack has a gap if r²SCAN gives it over 0.3 eV at its one k-point. The others are averaged in, and the mean is unsound if they are the majority.", "By our own rule, a cell is partly crystallised if its cations' strongest Bragg peak is over half a perfect crystal's. Glassy ones have 0.15 to 0.4 of it, and some lie between.", "The hybrid's gaps of these glasses can miss those of real films by about 2 eV either way. Silica's is 9.9 eV against a measured 8.9 (Afanas'ev and Stesmans, 2000).", "The quick quench leaves defects in some films, such as molecules of water, or silicon with under four anions."], "this_stack": {"electron_barrier_ev": null, "hole_barrier_ev": null, "r2scan_gap_at_one_k_point_ev": 0.089}, "mean_of_all_stacks": {"electron_barrier_ev": null, "hole_barrier_ev": null, "percent_with_a_gap": 6.25}, "partly_crystallised": false, "strongest_bragg_peak_of_the_cations": 0.273, "closest_pair_across_without_hydrogen": {"atoms": "S–O", "angstrom": 2.94}, "hydrogens_on_no_anion": 0, "oxygens_with_two_or_more_hydrogens": 0, "silicons_with_under_four_anions": 0, "quench_ps": 15.0, "structure_from_learned_potential": {"lattice_angstrom": [[11.0, 0.0, 0.0], [-5.5, 9.526, 0.0], [0.0, 0.0, 26.979]], "sites_fractional": [["Mo", 0.1561, 0.6738, 0.0568], ["S", 0.8225, 0.34, 0.0001], ["S", 0.8245, 0.3403, 0.115], ["Mo", 0.3228, 0.0068, 0.0571], ["S", 0.99, 0.6735, 0.9993], ["S", 0.992, 0.6758, 0.1149], ["Mo", 0.1556, 0.1735, 0.057], ["S", 0.8226, 0.8398, 0.9996], ["S", 0.8241, 0.8407, 0.115], ["Mo", 0.3246, 0.5082, 0.0573], ["S", 0.9892, 0.1729, 0.9993], ["S", 0.9884, 0.1735, 0.1142], ["Mo", 0.4905, 0.8399, 0.0572], ["S", 0.1574, 0.5075, 0.9994], ["S", 0.1566, 0.5073, 0.1137], ["Mo", 0.4897, 0.3403, 0.0587], ["S", 0.1564, 0.007, 0.9993], ["S", 0.1552, 0.0069, 0.114], ["Mo", 0.657, 0.6752, 0.0578], ["S", 0.3244, 0.341, 0.0004], ["S", 0.3227, 0.3409, 0.115], ["Mo", 0.8227, 0.0058, 0.0573], ["S", 0.4911, 0.6742, 0.9998], ["S", 0.49, 0.6743, 0.1152], ["Mo", 0.6563, 0.1727, 0.058], ["S", 0.324, 0.8406, 0.9995], ["S", 0.3226, 0.8396, 0.114], ["Mo", 0.8251, 0.5083, 0.058], ["S", 0.4903, 0.1754, 0.0009], ["S", 0.489, 0.1724, 0.1156], ["Mo", 0.989, 0.8397, 0.0569], ["S", 0.6561, 0.5072, 0.0014], ["S", 0.6579, 0.5088, 0.1158], ["Mo", 0.99, 0.3398, 0.0567], ["S", 0.6566, 0.0071, 0.0001], ["S", 0.6561, 0.0058, 0.1153], ["Sr", 0.5043, 0.3003, 0.676], ["O", 0.9704, 0.1456, 0.6382], ["O", 0.0284, 0.4371, 0.7168], ["O", 0.9355, 0.7083, 0.6153], ["O", 0.6524, 0.2588, 0.4772], ["Sr", 0.7338, 0.1533, 0.2919], ["Si", 0.9738, 0.59, 0.4797], ["Sr", 0.9814, 0.7907, 0.3899], ["O", 0.6248, 0.3167, 0.8146], ["O", 0.9991, 0.9826, 0.443], ["Sr", 0.381, 0.0942, 0.8395], ["O", 0.5762, 0.0823, 0.7686], ["Sr", 0.7121, 0.4477, 0.3091], ["O", 0.554, 0.3365, 0.398], ["O", 0.0781, 0.7579, 0.4802], ["Si", 0.9957, 0.4355, 0.7763], ["O", 0.4135, 0.3149, 0.8809], ["Sr", 0.8961, 0.9104, 0.6878], ["O", 0.1167, 0.6303, 0.5881], ["O", 0.2587, 0.8577, 0.81], ["Sr", 0.9459, 0.8542, 0.5242], ["O", 0.8524, 0.7005, 0.3165], ["Sr", 0.8804, 0.0003, 0.8042], ["O", 0.2562, 0.5385, 0.39], ["O", 0.402, 0.6265, 0.6202], ["Sr", 0.428, 0.572, 0.7066], ["O", 0.6973, 0.6991, 0.5191], ["O", 0.8789, 0.7956, 0.7671], ["O", 0.8713, 0.4367, 0.623], ["Sr", 0.6584, 0.3638, 0.9002], ["O", 0.5206, 0.9191, 0.3064], ["Sr", 0.3189, 0.9206, 0.4773], ["Sr", 0.8243, 0.2267, 0.678], ["O", 0.1599, 0.2809, 0.2208], ["Sr", 0.3673, 0.0646, 0.3325], ["Sr", 0.3999, 0.4125, 0.3594], ["Si", 0.3998, 0.6175, 0.4232], ["O", 0.4522, 0.8221, 0.7295], ["Sr", 0.0763, 0.4561, 0.2286], ["O", 0.401, 0.4933, 0.4568], ["O", 0.3225, 0.1751, 0.7532], ["O", 0.4259, 0.8941, 0.5521], ["O", 0.9446, 0.5491, 0.7857], ["Sr", 0.5516, 0.1721, 0.5635], ["Sr", 0.4257, 0.9377, 0.2259], ["O", 0.5263, 0.685, 0.3815], ["O", 0.2413, 0.0508, 0.5368], ["O", 0.8678, 0.5556, 0.4334], ["O", 0.783, 0.6198, 0.877], ["O", 0.272, 0.3125, 0.6835], ["O", 0.9459, 0.0664, 0.5444], ["O", 0.1609, 0.3552, 0.5503], ["Sr", 0.6339, 0.4893, 0.4764], ["O", 0.4733, 0.068, 0.414], ["Si", 0.95, 0.5794, 0.5905], ["Sr", 0.0484, 0.7598, 0.2621], ["O", 0.1223, 0.4546, 0.8116], ["O", 0.5354, 0.4999, 0.2863], ["O", 0.4481, 0.0524, 0.6484], ["O", 0.0181, 0.2245, 0.4278], ["Sr", 0.3899, 0.2854, 0.2396], ["Sr", 0.3201, 0.9556, 0.727], ["O", 0.4298, 0.5382, 0.7927], ["O", 0.7271, 0.2373, 0.3799], ["O", 0.1772, 0.8253, 0.3426], ["Sr", 0.2783, 0.6001, 0.5316], ["O", 0.7284, 0.9914, 0.7196], ["Sr", 0.6018, 0.9432, 0.3918], ["Sr", 0.2434, 0.3176, 0.8153], ["Sr", 0.0366, 0.1455, 0.299], ["O", 0.6186, 0.8832, 0.809], ["Sr", 0.6228, 0.6031, 0.6013], ["Si", 0.1988, 0.1634, 0.7149], ["O", 0.8785, 0.502, 0.2346], ["O", 0.0507, 0.4992, 0.4786], ["O", 0.8097, 0.9866, 0.2505], ["O", 0.0929, 0.0387, 0.8547], ["Sr", 0.2312, 0.8937, 0.6004], ["Sr", 0.9946, 0.4078, 0.3882], ["Sr", 0.9036, 0.2584, 0.5082], ["O", 0.0646, 0.1384, 0.747], ["Sr", 0.6581, 0.5712, 0.7932], ["Sr", 0.3514, 0.6976, 0.8181], ["Sr", 0.1406, 0.4426, 0.6348], ["Sr", 0.2262, 0.2104, 0.5965], ["Sr", 0.2002, 0.2339, 0.4803], ["O", 0.702, 0.3256, 0.7219], ["Sr", 0.5304, 0.8838, 0.6347], ["Si", 0.8608, 0.0555, 0.5943], ["O", 0.6383, 0.5621, 0.6939], ["Sr", 0.6277, 0.8678, 0.5172], ["Sr", 0.3052, 0.7103, 0.3254], ["Sr", 0.0171, 0.7658, 0.8297], ["O", 0.8515, 0.0017, 0.3658], ["O", 0.4979, 0.3496, 0.5877], ["O", 0.237, 0.9989, 0.2314], ["O", 0.9846, 0.3362, 0.3041], ["O", 0.5501, 0.1119, 0.8993], ["O", 0.7504, 0.1141, 0.5846], ["O", 0.7756, 0.0247, 0.4567], ["Si", 0.5966, 0.9401, 0.7571], ["Sr", 0.6744, 0.7558, 0.3027], ["Si", 0.9105, 0.0545, 0.4222], ["O", 0.8814, 0.5515, 0.5333], ["O", 0.4173, 0.7504, 0.4564], ["O", 0.7592, 0.8899, 0.6105], ["Si", 0.6074, 0.2298, 0.4184], ["O", 0.5489, 0.1953, 0.2664], ["Sr", 0.8687, 0.5736, 0.7017], ["O", 0.1622, 0.0318, 0.6764], ["O", 0.2653, 0.2042, 0.3192], ["O", 0.8463, 0.274, 0.7872], ["Si", 0.6893, 0.2556, 0.7754], ["O", 0.2309, 0.6984, 0.2435], ["H", 0.8193, 0.4877, 0.2065], ["H", 0.1997, 0.0058, 0.2], ["H", 0.8209, 0.9833, 0.2153], ["H", 0.1253, 0.2345, 0.1896], ["H", 0.5759, 0.0453, 0.9104], ["H", 0.095, 0.047, 0.8903], ["H", 0.3734, 0.3191, 0.9121], ["H", 0.7668, 0.6685, 0.9035]]}, "structure_after_r2scan": {"lattice_angstrom": [[11.0, 0.0, 0.0], [-5.5, 9.526, 0.0], [0.0, 0.0, 26.979]], "sites_fractional": [["Mo", 0.1375, 0.7188, 0.0592], ["S", 0.8042, 0.3848, 0.0022], ["S", 0.8043, 0.3852, 0.1172], ["Mo", 0.3046, 0.052, 0.0592], ["S", 0.9707, 0.7186, 0.0014], ["S", 0.9715, 0.719, 0.1176], ["Mo", 0.1382, 0.2196, 0.0597], ["S", 0.8041, 0.8858, 0.0018], ["S", 0.8049, 0.8849, 0.1175], ["Mo", 0.3048, 0.5529, 0.0595], ["S", 0.971, 0.2181, 0.0019], ["S", 0.9713, 0.2195, 0.1176], ["Mo", 0.4713, 0.8857, 0.0592], ["S", 0.1382, 0.5524, 0.0014], ["S", 0.1381, 0.5532, 0.1171], ["Mo", 0.4709, 0.3857, 0.0602], ["S", 0.1377, 0.0526, 0.0016], ["S", 0.1376, 0.0515, 0.1168], ["Mo", 0.6378, 0.7191, 0.0597], ["S", 0.3049, 0.3857, 0.0019], ["S", 0.3046, 0.3868, 0.1175], ["Mo", 0.8042, 0.0518, 0.0601], ["S", 0.4715, 0.7191, 0.0016], ["S", 0.4711, 0.7192, 0.1177], ["Mo", 0.6368, 0.2176, 0.0599], ["S", 0.3048, 0.8857, 0.0011], ["S", 0.3037, 0.8847, 0.1167], ["Mo", 0.8046, 0.5525, 0.0597], ["S", 0.4712, 0.2193, 0.0024], ["S", 0.4702, 0.2178, 0.118], ["Mo", 0.9709, 0.8849, 0.0593], ["S", 0.6371, 0.5517, 0.0021], ["S", 0.6384, 0.5528, 0.1179], ["Mo", 0.9717, 0.3856, 0.0593], ["S", 0.6386, 0.0526, 0.0021], ["S", 0.6371, 0.0515, 0.1181], ["Sr", 0.5082, 0.2898, 0.6761], ["O", 0.9732, 0.1394, 0.638], ["O", 0.025, 0.4262, 0.7165], ["O", 0.9423, 0.6984, 0.6129], ["O", 0.6641, 0.2461, 0.4751], ["Sr", 0.7485, 0.142, 0.2905], ["Si", 0.9825, 0.5772, 0.4783], ["Sr", 0.9968, 0.7777, 0.3879], ["O", 0.6232, 0.3011, 0.8179], ["O", 0.0118, 0.9679, 0.4415], ["Sr", 0.3732, 0.0844, 0.84], ["O", 0.5791, 0.0738, 0.7681], ["Sr", 0.7205, 0.4346, 0.313], ["O", 0.5644, 0.3232, 0.396], ["O", 0.0892, 0.745, 0.48], ["Si", 0.9949, 0.4265, 0.7762], ["O", 0.3962, 0.3002, 0.8851], ["Sr", 0.903, 0.9045, 0.6872], ["O", 0.1214, 0.6155, 0.5878], ["O", 0.2627, 0.8504, 0.8096], ["Sr", 0.9534, 0.8414, 0.5231], ["O", 0.8649, 0.6869, 0.3141], ["Sr", 0.8834, 0.9894, 0.8034], ["O", 0.2662, 0.5252, 0.3894], ["O", 0.41, 0.6183, 0.6188], ["Sr", 0.4336, 0.5636, 0.7052], ["O", 0.7055, 0.6869, 0.5181], ["O", 0.882, 0.7872, 0.7662], ["O", 0.873, 0.4257, 0.6224], ["Sr", 0.6409, 0.3635, 0.9012], ["O", 0.5307, 0.9055, 0.3048], ["Sr", 0.3297, 0.9092, 0.4762], ["Sr", 0.8192, 0.2149, 0.677], ["O", 0.1628, 0.2431, 0.217], ["Sr", 0.3803, 0.0431, 0.3313], ["Sr", 0.4037, 0.3932, 0.3596], ["Si", 0.4098, 0.6034, 0.4226], ["O", 0.4562, 0.8129, 0.7299], ["Sr", 0.0912, 0.4274, 0.2283], ["O", 0.4109, 0.4782, 0.4556], ["O", 0.3266, 0.1653, 0.7531], ["O", 0.4322, 0.8808, 0.5519], ["O", 0.9432, 0.5398, 0.7854], ["Sr", 0.553, 0.1598, 0.5618], ["Sr", 0.4368, 0.9224, 0.2253], ["O", 0.5352, 0.6699, 0.3802], ["O", 0.2589, 0.0442, 0.5359], ["O", 0.8776, 0.5461, 0.4316], ["O", 0.7822, 0.6138, 0.8767], ["O", 0.2765, 0.3042, 0.6836], ["O", 0.9565, 0.0562, 0.5446], ["O", 0.1666, 0.3434, 0.5503], ["Sr", 0.6437, 0.478, 0.4746], ["O", 0.4858, 0.0539, 0.4122], ["Si", 0.9549, 0.567, 0.5891], ["Sr", 0.0579, 0.7328, 0.2601], ["O", 0.1239, 0.4481, 0.8108], ["O", 0.5419, 0.4839, 0.2863], ["O", 0.4569, 0.0438, 0.6477], ["O", 0.0276, 0.2086, 0.4263], ["Sr", 0.4004, 0.2677, 0.2403], ["Sr", 0.3241, 0.9462, 0.7262], ["O", 0.4356, 0.5293, 0.7915], ["O", 0.7379, 0.2267, 0.377], ["O", 0.1898, 0.8027, 0.338], ["Sr", 0.2845, 0.5873, 0.531], ["O", 0.7321, 0.9816, 0.72], ["Sr", 0.6121, 0.927, 0.3911], ["Sr", 0.2442, 0.3119, 0.8133], ["Sr", 0.045, 0.1174, 0.2997], ["O", 0.622, 0.8788, 0.8103], ["Sr", 0.6323, 0.5934, 0.6004], ["Si", 0.2037, 0.1546, 0.7148], ["O", 0.8894, 0.4676, 0.238], ["O", 0.0573, 0.484, 0.4768], ["O", 0.8176, 0.9738, 0.2482], ["O", 0.0964, 0.0263, 0.8546], ["Sr", 0.2382, 0.8804, 0.599], ["Sr", 0.0086, 0.3936, 0.387], ["Sr", 0.9057, 0.2431, 0.5058], ["O", 0.0683, 0.1283, 0.7464], ["Sr", 0.6662, 0.562, 0.7892], ["Sr", 0.355, 0.6902, 0.8162], ["Sr", 0.1394, 0.4259, 0.6345], ["Sr", 0.2319, 0.1974, 0.5968], ["Sr", 0.2084, 0.221, 0.4807], ["O", 0.7045, 0.321, 0.7242], ["Sr", 0.5383, 0.8747, 0.6342], ["Si", 0.8675, 0.0464, 0.5935], ["O", 0.6436, 0.5523, 0.693], ["Sr", 0.6355, 0.8553, 0.5172], ["Sr", 0.3202, 0.6883, 0.322], ["Sr", 0.0199, 0.7562, 0.8286], ["O", 0.8605, 0.9834, 0.3648], ["O", 0.5019, 0.3379, 0.5885], ["O", 0.2417, 0.9729, 0.227], ["O", 0.0064, 0.3138, 0.3033], ["O", 0.5313, 0.1089, 0.9105], ["O", 0.7557, 0.1024, 0.582], ["O", 0.786, 0.0075, 0.4558], ["Si", 0.6003, 0.9322, 0.7575], ["Sr", 0.6867, 0.7428, 0.3025], ["Si", 0.9212, 0.0383, 0.4211], ["O", 0.8882, 0.5379, 0.5316], ["O", 0.4278, 0.7366, 0.4558], ["O", 0.7663, 0.8806, 0.6099], ["Si", 0.6184, 0.2168, 0.4164], ["O", 0.5579, 0.1763, 0.262], ["Sr", 0.8753, 0.5646, 0.6999], ["O", 0.1689, 0.0245, 0.6756], ["O", 0.2779, 0.1835, 0.3175], ["O", 0.8477, 0.2656, 0.7887], ["Si", 0.6905, 0.2464, 0.777], ["O", 0.2455, 0.6757, 0.2384], ["H", 0.8163, 0.4373, 0.2135], ["H", 0.1944, 0.9984, 0.2027], ["H", 0.8308, 0.9663, 0.2133], ["H", 0.1098, 0.1777, 0.1912], ["H", 0.5739, 0.0524, 0.904], ["H", 0.0993, 0.0403, 0.89], ["H", 0.3455, 0.294, 0.915], ["H", 0.765, 0.6726, 0.8986]]}, "definitions": "The barrier for holes is the channel's valence edge less the insulator's, and that for electrons is the insulator's conduction edge less the channel's. By our own rule, the glass's valence edge passes over one filled level for every 20 anions, which in oxides usually puts it 0.2 to 0.7 eV under the highest, and with nitrogen can put it further. Its conduction edge passes over up to as many empty levels that are spread over fewer than ten atoms.", "notes_on_the_results": {"why_null": "Most of this design's stacks have no gap, so charge can cross their interfaces and pin the line-up. The mean barriers are left null, as are those of each stack with no gap."}, "run_times": ["r²SCAN and HSE06 on the channel in our DFT code, 2 runs (3 to 12 atoms): 8 to 30 s each on 16 vCPUs (AMD EPYC, Intel Xeon).", "melt, quench and vibrations of the glass with PET-MAD, 6 runs (99 atoms): 1,245 to 2,985 s each on 4 vCPUs (AMD EPYC).", "r²SCAN relaxation of the glass in our DFT code, 6 runs (99 atoms): 154 to 745 s each on 16 vCPUs (AMD EPYC, Intel Xeon).", "levels of the glass in our DFT code, once with HSE06 and twice with dielectric-dependent PBE0, 6 runs (99 atoms): 181 to 401 s each on 16 vCPUs (AMD EPYC, Intel Xeon).", "melt and quench of the film with PET-MAD, 16 runs (122 atoms): 2,081 to 2,317 s each on 4 vCPUs (AMD EPYC).", "relaxation of the sheet on the film with PET-MAD and D3, 16 runs (158 atoms): 270 to 605 s each on 4 vCPUs (AMD EPYC, Intel Xeon).", "r²SCAN+rVV10 relaxation of the stack in our DFT code, 16 runs (158 atoms): 66 to 121 s each on 16 vCPUs (AMD EPYC, Intel Xeon)."]}